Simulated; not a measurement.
{"formula": "Rb2Pt(CN)4", "space_group": "Imma", "property": "point defect", "of": {"defect": "Sr on Rb's site", "site": ["Rb", "4e", 0, 0.25, 0.7221]}, "method": {"name": "r²SCAN supercell at one k-point, searched from several starting structures in PBEsol, corrected for its size, and set against HSE06's band edges", "program": "VASP 6.6.1, with our DFT code for the band edges and the permittivity, and pydefect 0.10.1 for the correction"}, "notes": ["Charges from +1 to −1 were calculated, in a supercell of 66 atoms whose images lie 11.2 Å apart. There, at one mean-value k-point, away from Γ, VASP relaxed eleven defect structures with PBEsol, and then, with r²SCAN, the best at each charge that the defect held. A relaxation stops, often at its first step in the second functional, once it is predicted to gain under 4 meV more in the first or 8 meV in the second, and that gain is counted. One that runs out of steps may have up to 50 meV left. The size correction (after Kumagai and Oba) uses a static permittivity of 4.6 to 5.6 by axis. Of two sites it is on the one that is lowest at a charge of +1, by 0.63 eV in PBEsol. Its other charges were started only there, and on another site its levels may differ.", "Only the nearest neighbours are listed, so longer bonds may be left out. In such a compound of Pt, HSE06's gap may be too wide as well as too narrow, and the levels' depths err with it. The edges' error also passes into the formation energies of charged states, and of those with a shallow or localised carrier.", "The remaining notes are on the crystal's structure and ground state.", "The gap in r²SCAN is typically 20 to 30% too narrow, by our tests.", "With spin–orbit coupling a gap in r²SCAN is usually too narrow, so it needn't be nearer the real one than the gap without."], "caution": "Some of these results are doubtful; see the notes after them.", "structure": {"cell": {"a": 7.435, "b": 11.167, "c": 11.184}, "sites": [["Rb", "4a", 0, 0, 0], ["Rb", "4e", 0, 0.25, 0.7221], ["Pt", "4c", 0.25, 0.25, 0.25], ["C", "8g", 0.25, 0.0727, 0.25], ["C", "8i", 0.2373, 0.25, 0.0733], ["N", "8g", 0.25, 0.5315, 0.25], ["N", "8i", 0.2206, 0.25, 0.9699]], "relaxed_in": "r²SCAN", "starting_structure": "a measured one from the Crystallography Open Database"}, "values": {"host_band_gap_eV": 3.48, "stable_charges": [1, 0], "further_charges_may_be_stable": true, "transition_levels": [{"charges": "+1/0", "above_valence_band_eV": null, "below_conduction_band_eV": null}], "formation_energy_with_fermi_level_at_valence_band_top_eV": {"+1": -1.68, "0": null}, "formation_energy_with_fermi_level_in_mid_gap_eV": 0.06, "growth_for_these_energies": {"chemical_potentials_from_elements_at_0_K_eV": {"Sr": -3.75, "Rb": -1.31}, "in_equilibrium_with": ["elemental C", "elemental Pt", "solid Rb₂CN₂ from the Materials Project", "solid SrCN₂ from the Materials Project"]}, "unpaired_electrons": {"+1": 0, "0": 1}}, "ground_state": {"method": "r²SCAN", "program": "our DFT code", "energy_above_hull_meV_per_atom": 0, "magnetic_order": "none"}, "notes_on_the_results": {"notes": ["Aligned by the mean electrostatic potential, HSE06's valence-band top lies 0.56 eV below r²SCAN's, and its conduction-band bottom 0.33 eV above r²SCAN's, whose gap is 2.60 eV with the supercell's settings. These values leave out spin–orbit coupling, which narrows the ground state's gap by 0.19 eV. Unless it is said below, a deep level stays put while those edges move, so its depth changes by that edge's shift.", "It isn't known whether the defect can turn negative.", "At a charge of +1, it has 8 N at 2.70 to 3.12 Å, where Rb had 8 N at 2.99 to 3.22 Å. At a charge of 0 the defect has the localised electron. 14% of its orbital is on one Pt, with 12% on another Pt nearby. The first Pt's 4 bonds to N, of 3.15 Å, hardly change.", "By these energies the crystal can't form from N₂ at 1000 K and 1 bar (−1.03 eV for N), so the growth that needs the least of that gas is taken, whether or not it is the best.", "The following capture's numbers are only for information, and aren't settled, since the energy of one of its two charges isn't. At a charge of 0 the defect can capture a hole from the valence-band top, which frees 3.10 eV. The atoms then move, by 4.6 amu^½ Å in mass-weighted distance, and give 0.76 eV to phonons, so the emission peaks at 2.34 eV. Of that relaxation, 0.31 eV is the correction for the cell's size, mostly for the ions' polarisation beyond it. The motion and its forces are only those within the cell. By the forces that set off that motion, the phonons' mean energy is 73 meV, and so the Huang–Rhys factor is 10. That makes the band 0.56 eV wide at half its height in the cold, and 0.59 eV at 300 K. The two states' parabolas cross 1.8 eV up, which is the classical barrier to capture without light. Any error in HSE06's gap passes into these energies.", "Not every starting structure settled in the search for a distortion that traps an electron at a charge of +1, so a lower state at a charge of 0 may have been missed. At a charge of −1 the extra electrons spread widely from each of the search's usual starting structures that settled in PBEsol, whose conduction band lies too low. So four distorted starting structures were relaxed again at a k-point where that band lies 0.12 eV higher. None gave a settled structure with those electrons localised in the gap. A DX centre isn't ruled out.", "At a charge of 0 the electron is loosely trapped. In our tests such ones came out up to 1.1 eV deeper than in HSE06, so that charge's energy and levels aren't settled.", "These numbers aren't settled, and are only for information. With the Fermi level at the valence-band top, the formation energy came out at 1.42 eV at a charge of 0. A localised carrier's energy is from an orbital of the distorted cell without it, and moves with its band edge from r²SCAN to HSE06. Counted from the valence-band top, the runs put the level (+1/0) at 3.10 eV.", "With the Fermi level less than 1.68 eV above the valence-band top its energy is below zero, so it would form until it had pushed the Fermi level back."], "on_the_method": {"known_error": "Twenty donors' levels were 0.15 eV from measured ones on average, but the seven deeper than 0.1 eV were 0.4 off and the worst 1.4; formation energies were 0.5 eV off for Schottky and Frenkel pairs, nearly all in halides, and a like calculation of neutral oxygen vacancies was 0.8 eV off."}}, "run_times": {"this_property": ["Our DFT code, HSE06 single point with band energies (22 atoms, 3×3×3 k-mesh, bands at 1 k-point): 1.8 min on 16 vCPUs (AMD EPYC).", "Our DFT code, r²SCAN single point with band energies (22 atoms, 45 k-points, bands at 4 k-points): 14 s on 4 vCPUs (AMD EPYC).", "Our DFT code, r²SCAN DFPT Γ-point phonons, permittivity and Born charges with their ground state (22 atoms, 32 k-points, further k-points of its own for the field's response): 7 s on one H100 GPU.", "pydefect, finite-size charge corrections, 16 runs: 2 s each on 4 vCPUs (AMD EPYC), summing to 32 s.", "Its runs, timed or not, include those on the perfect crystal, and any on an element, but not those behind its hull of competing phases."]}}